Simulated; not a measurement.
{"formula": "U2Co3Si", "space_group": "P6_3/mmc", "property": "pair of antisites", "of": {"defect": "Co and Si on each other's sites", "charge": 0}, "method": {"name": "r²SCAN supercell, relaxed in a fixed cell", "program": "dft", "known_error": "It wasn't checked against measurement; in our tests larger cells changed it by up to 0.52 eV, and may change it by more where the two atoms aren't neighbours or leave their sites."}, "notes": ["Two nearby atoms of unlike elements, from among Co, Si and U, were exchanged in an antiferromagnetic supercell of 96 atoms that repeats every 10.3 Å, and all atoms were relaxed in the fixed cell.", "The values leave out spin–orbit coupling.", "The remaining notes are on the crystal's structure and ground state.", "A partly filled 5f shell has several states in r²SCAN, and a calculation can end in one that is up to 0.1 eV per atom above the lowest, with another gap and another ranking of the magnetic orders. In our tests, r²SCAN's volumes for metals with moments on uranium ran from 4% too small to 7% too large.", "DFT can miss strong correlation in the 5f bands of uranium, so the real states at the Fermi level may be quite different.", "r²SCAN can give a metal moments that are too large, or that the real one lacks, and can choose the wrong order."], "caution": "The crystal's structure or ground state is in some doubt; see the notes after the results.", "values": {"energy_to_exchange_two_nearby_atoms_eV": 2.16}, "structure": {"cell": {"a": 5.134, "c": 7.396}, "sites": [["U", "4f", "1/3", "2/3", 0.0737], ["Co", "6h", 0.8323, 0.6646, 0.25], ["Si", "2a", 0, 0, 0]], "relaxed_in": "r²SCAN", "starting_structure": "a calculated one from the Materials Project"}, "ground_state": {"method": "r²SCAN", "program": "dft", "energy_above_hull_meV_per_atom": 0, "magnetic_order": "antiferromagnetic"}, "notes_on_the_results": {"notes": ["The cheapest pair is Co–Si (2.38 Å), whose exchange takes 2.16 eV.", "The mean distance to the atoms that were nearest to each site goes from 2.50 to 2.48 Å with Si on Co's site (5 Co and 1 Si, which end at 2.29 to 2.58 Å) and from 2.38 to 2.41 Å with Co on Si's site (1 Si and 5 Co, which end at 2.29 to 2.44 Å).", "The exchanged atoms' moments: Co +1.2 μB, against +0.4 on its own site. Each is counted in a sphere whose size follows the atom's shortest bond, so part of a change can come from that. It has a net moment of 1.79 μB.", "A learned potential (PET-OMat) gave DFT its first guess, and found no other low minimum by pushing the atoms around this pair, leaving aside any in which it goes back. Further pairs were relaxed only with that potential, which puts Co–U (2.81 Å), Si–U (3.01 Å) and Co–U (2.88 Å) higher, though it can misrank them.", "The remaining notes are on the crystal's structure and ground state.", "The ground state's moments on uranium are the spins alone, without the orbital moments that spin–orbit coupling brings. The real moments on uranium, and their order, may be quite different, and in many such metals they vanish.", "Against the structure on which the magnetic orders were first compared, the lowest one's relaxation strains the crystal by up to 1.0% and shifts atoms by up to 0.07 Å."]}, "run_times": {"this_property": ["The learned potential PET-OMat, relaxations of a supercell with an antisite pair (96 atoms, 4 defect positions): 36 s on 16 vCPUs (AMD EPYC).", "r²SCAN relaxation in a fixed cell, 2 runs (96 atoms, 18 k-points, spin-polarised): 8.0 min (4 steps) and 17 min (7 steps) on 16 vCPUs (Intel Xeon).", "r²SCAN single point (96 atoms, 18 k-points, spin-polarised): 5.4 min on 16 vCPUs (AMD EPYC).", "r²SCAN single point, 2 runs (12 atoms, spin-polarised): 29 s (144 k-points) and 2.9 min (1,152 k-points) on 4 vCPUs.", "r²SCAN single point (96 atoms, 144 k-points, spin-polarised): 17 min on 32 vCPUs (AMD EPYC).", "Together these used 17 vCPU-hours.", "Its runs, timed or not, include those on the perfect crystal."]}}